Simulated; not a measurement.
{"formula": "Na2Sb2(C2O4)F6", "space_group": "C2/c", "property": "band gap under pressure", "method": {"name": "r²SCAN, from cells of slightly less and more volume with the shape and atoms relaxed, at 0 K", "program": "dft", "known_error": "In our tests of r²SCAN on nine mostly stiff crystals without moments, the gap's dE/d ln V was on average 1.0 eV from the measured one and its dE/dP 7 meV per GPa, though a soft crystal's error per GPa can be many times that."}, "notes": ["The slopes leave out spin–orbit coupling, which can change them.", "The remaining notes are on the crystal's structure and ground state.", "The gap in r²SCAN is typically 20 to 30% too narrow, by our tests."], "values": {"gap_slope_with_pressure_meV_per_GPa": -105, "gap_slope_with_log_volume_eV": 2.65, "least_direct_gap_slope_with_log_volume_eV": 2.39, "hydrostatic_bulk_modulus_GPa": 25.2}, "structure": {"cell": {"a": 17.191, "b": 6.349, "c": 8.217, "beta": 97.93}, "sites": [["Na", "8f", 0.2094, 0.1151, 0.3225], ["Sb", "8f", 0.1055, 0.3772, 0.8901], ["C", "8f", 0.0322, 0.0729, 0.4719], ["O", "8f", 0.0288, 0.2641, 0.5045], ["O", "8f", 0.0833, 0.0131, 0.897], ["F", "8f", 0.1335, 0.3079, 0.1223], ["F", "8f", 0.1925, 0.411, 0.4564], ["F", "8f", 0.1966, 0.2338, 0.8116]], "relaxed_in": "r²SCAN", "starting_structure": "a measured one from the Crystallography Open Database"}, "ground_state": {"method": "r²SCAN", "program": "dft", "energy_above_hull_meV_per_atom": 29, "band_gap_eV": 3.47, "band_gap_with_spin_orbit_eV": 3.47, "magnetic_order": "none"}, "notes_on_the_results": {"notes": ["With 2% less and more volume (steps of 0.02 in ln V), and the shape and atoms relaxed, the pressure changes by +0.54 and −0.47 GPa, which is a bulk modulus of 25.2 GPa. Each 1% of volume changes a by 0.22%, b by 0.24% and c by 0.49%, and the angles too.", "The r²SCAN gap changes by −56 meV when squeezed and by +50 meV when stretched, so dE/d ln V is 2.65 eV and dE/dP is −104.9 meV per GPa.", "The least direct gap changes by −50 meV when squeezed and by +45 meV when stretched, so its dE/d ln V is 2.39 eV and its dE/dP is −94.7 meV per GPa."]}, "run_times": {"this_property": ["r²SCAN relaxation in a fixed cell, 7 runs (32 atoms, 100 k-points): from 16 s (1 step) to 50 s (7 steps) on 16 vCPUs (AMD EPYC), summing to 4.3 min.", "r²SCAN single point with band energies, 3 runs (32 atoms, bands at 42 k-points): from 12 s (24 k-points) to 16 s (30 k-points) on 16 vCPUs (AMD EPYC), summing to 42 s.", "Together these used 81 vCPU-minutes."]}}